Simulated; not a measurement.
{"material": "amorphous Si₆₇La₁₉Al₁₄ oxynitride with 60% N", "nominal_atomic_percent": {"Al": 5.81, "La": 7.88, "N": 35.12, "O": 23.41, "Si": 27.78}, "how_its_cells_were_made": "The learned potential PET-MAD-S 1.6 cooled 6 melts of about 101 atoms (starting temperature 3700 to 4200 K) at 81 to 92 K/ps, with its pressure corrected to DFT's, to 45% of their starting temperature, and then to 300 K in a few ps. VASP, in r²SCAN+rVV10 without spin, then relaxed each glass's atoms and volume at 0 K. Springs kept the hot anions from pairing. So fast a quench leaves more disorder than a real glass has, and the composition may really crystallise or unmix.", "cell": "Number 2 of 6. One cell's values scatter about the glass's.", "atoms_in_the_cell": {"Al": 6, "La": 8, "N": 36, "O": 25, "Si": 29}, "structure": {"method": "A learned potential's quench, last relaxed in r²SCAN+rVV10 by our DFT code.", "cubic_cell_side_angstrom": 10.903, "positions_angstrom": {"Al": [[0.78, 4.65, 8.98], [2.61, 7.41, 4.93], [3.07, 0.72, 4.19], [7.86, 5.5, 10.25], [10.42, 8.18, 4.69], [0.83, 5.41, 6.03]], "La": [[5.05, 1.88, 1.2], [10.03, 0.01, 8.41], [5.27, 10.84, 9.12], [1.96, 8.06, 8.26], [10.69, 2.33, 5.45], [6.9, 8.11, 3.14], [8.58, 3.13, 2.29], [3.08, 9.56, 2.01]], "N": [[8.25, 9.77, 9.71], [2.67, 6.15, 6.36], [4.27, 8.83, 7.52], [8.0, 0.04, 6.91], [9.95, 0.92, 3.53], [1.21, 8.46, 5.79], [6.02, 9.96, 5.37], [6.81, 1.8, 8.72], [1.39, 4.41, 4.54], [8.34, 5.37, 6.7], [5.52, 6.31, 7.12], [4.25, 3.66, 7.15], [8.87, 2.59, 6.96], [4.91, 4.63, 5.05], [4.69, 7.92, 1.28], [0.03, 2.31, 1.45], [0.77, 1.06, 9.79], [4.66, 0.54, 3.3], [10.84, 4.38, 7.36], [0.19, 5.35, 2.03], [7.58, 8.17, 7.09], [0.34, 3.83, 10.51], [8.72, 9.33, 4.67], [8.77, 9.98, 1.82], [10.29, 7.79, 0.62], [8.34, 4.17, 9.15], [6.21, 10.88, 0.46], [0.64, 10.52, 1.31], [1.57, 1.68, 3.56], [10.38, 6.43, 5.15], [2.64, 6.72, 3.11], [6.06, 8.21, 9.38], [6.16, 5.96, 10.73], [2.0, 10.16, 3.86], [2.27, 3.97, 2.2], [7.22, 6.21, 4.73]], "O": [[3.77, 1.65, 8.99], [2.99, 0.72, 0.7], [5.35, 6.1, 2.89], [7.13, 2.92, 0.37], [2.29, 9.61, 10.11], [8.87, 5.35, 0.75], [3.97, 6.59, 9.24], [7.36, 0.64, 3.63], [0.46, 6.39, 9.39], [6.54, 3.79, 3.13], [0.67, 0.21, 6.32], [10.83, 8.6, 3.04], [9.22, 1.83, 10.14], [3.46, 2.5, 4.74], [4.68, 3.89, 9.88], [9.17, 4.08, 4.33], [2.41, 4.17, 8.83], [10.66, 8.72, 8.86], [8.8, 6.86, 2.8], [3.67, 5.55, 0.76], [5.84, 1.82, 5.55], [4.14, 8.27, 4.8], [3.33, 10.65, 5.9], [7.25, 8.3, 0.78], [8.64, 7.06, 9.42]], "Si": [[4.01, 6.53, 2.02], [10.26, 7.5, 9.84], [2.23, 3.18, 3.72], [8.77, 10.65, 3.46], [5.91, 0.52, 4.4], [7.11, 6.49, 6.5], [5.91, 7.62, 0.13], [6.07, 5.09, 3.95], [3.69, 3.21, 8.7], [1.55, 5.38, 3.06], [7.78, 2.69, 9.8], [0.8, 3.9, 1.23], [7.62, 9.95, 0.42], [7.6, 1.59, 7.27], [4.47, 9.39, 5.93], [1.59, 10.07, 5.46], [1.7, 0.08, 10.77], [4.61, 5.43, 10.34], [9.78, 6.4, 1.61], [9.11, 4.18, 7.62], [7.7, 8.42, 8.85], [10.39, 9.22, 1.63], [4.73, 3.05, 5.66], [7.63, 9.59, 6.03], [10.78, 2.21, 10.61], [8.94, 5.54, 5.03], [0.42, 0.97, 2.51], [5.01, 7.49, 8.24], [4.18, 5.31, 6.49]]}}, "density": {"method": "The volume that VASP's r²SCAN+rVV10 gave after the learned potential's quench.", "known_error": "It was 4% from the measured density (root mean square) in 45 oxide glasses and dense films.", "g_per_cm3": 3.83}, "thermal_conductivity": {"method": "Calculated by the harmonic theory of Allen and Feldman, in r²SCAN+rVV10 without spin, by our plane-wave PAW DFT code. That relaxed the cell's atoms again at its volume, to 0.003 eV/Å, and found its force constants by perturbation theory, at 500 eV and Γ. They were interpolated to 4×4×4 wavevectors, with the long-ranged forces of the Born charges. A mode's diffusivity sums its couplings to the others by the heat flux, and we gave that sum's delta function a Gaussian's standard deviation of 1.5 meV, which is four spacings of the lower half of the modes. The modes have Bose–Einstein statistics, and the structure is frozen at every temperature. Anharmonicity, the long free paths of sound waves, any electrons' heat and a film's interfaces are left out.", "known_error": "It usually reads low, and it failed its check on films. For about 55 bulk oxide glasses at room temperature, it gave a median 0.8 of the measured value, and 0.65 to 1.1 for eight in ten. About a quarter of those were measured as diffusivities, which we multiplied by our own heat capacities. For 19 oxide and nitride films the median was 0.8 too, but that range was 0.5 to 1.6, and it predicted the changes between one laboratory's films no better than assuming none. In–Zn and In–Ga–Zn oxides read 0.45 to 0.75, and no oxide of Hf or Zr could be checked. Other temperatures are nearly unchecked, and the cold values can be much lower still, as Si₃N₄'s was at 100 K.", "at_300_k_w_per_m_k": 0.921, "along_x_y_and_z_at_300_k_w_per_m_k": [0.881, 0.941, 0.94], "by_temperature_w_per_m_k": {"100 K": 0.372, "150 K": 0.572, "200 K": 0.723, "250 K": 0.836, "300 K": 0.921, "400 K": 1.03, "500 K": 1.1, "600 K": 1.15}}, "dielectric_response": {"method": "Perturbation theory in r²SCAN+rVV10 by our DFT code, on a shifted 2×2×2 mesh, with the ions' part from the harmonic modes at Γ. One soft mode can dominate that part in a cell.", "known_error": "These weren't themselves checked against measurements. In 356 oxide cells both constants were a median 2% above those of a method in VASP, whose static constant erred by about 25% against measured oxides. That one was 1.6 to 1.8 times too high for five of nine films with much La or Zr, and only 0.4 to 0.6 of the four highest measured constants, those of Nb₂O₅, SrTa₂O₆, LaLuO₃ and a bismuth borate.", "electronic_dielectric_constant": 3.88, "static_dielectric_constant": 14.2, "mean_born_charges_e": {"Al": 2.79, "La": 4.03, "N": -2.45, "O": -2.15, "Si": 3.2}}, "run_times": ["r²SCAN+rVV10 relaxation, perturbation theory with a field and Allen–Feldman sums in our DFT code (104 atoms): 518 s on 16 vCPUs (AMD EPYC)."]}